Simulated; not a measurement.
{"formula": "Ba2Mg3In5", "space_group": "P-4m2", "property": "relaxed structure and formation energy", "method": {"name": "r²SCAN", "program": "dft", "known_error": "On alloys and other crystals with few anions or none in our tests, it missed measured formation enthalpies by 0.05 eV per atom and volumes by 1.5% on average. Its competing phases and elements may have used any of our builds. Put on one zero, their energies agreed within 0.13 meV per atom in nine of ten, but about one magnetic run in fifty ended in another state."}, "notes": ["A learned potential took the relaxation's first steps, and DFT finished it. No distortion of lower symmetry was looked for, except any that an order of spins or orbitals brings, so the crystal may be unstable against one.", "The hull is built from a list of measured and predicted phases of these elements, in the same method. Most of those were relaxed by a learned potential and then loosely by DFT, which in a few left the potential's cell as it was.", "The states at the Fermi level are averaged over about 0.1 eV.", "A label such as Mg1 counts that element's sites, in the structure's order.", "The formation energy is relative to bcc Ba, hcp Mg and tetragonal In."], "values": {"formation_energy_eV_per_atom": -0.369, "energy_above_hull_meV_per_atom": 94, "cohesive_energy_eV_per_atom": 2.49, "band_gap_eV": 0.0, "states_at_fermi_level_per_eV_per_atom": 0.45, "unenhanced_sommerfeld_coefficient_mJ_per_K2_per_mol_of_atoms": 1.05, "density_g_per_cm3": 5.08, "volume_Å3_per_atom": 30.15, "magnetic_order": "none", "dimensions_of_bonding": 3, "is_polar": false, "nearest_neighbours_Å": {"Mg–In": 2.87, "Mg–Mg": 2.98, "In–In": 3.0, "Ba–In": 3.68}, "neighbours": {"Ba": "10 In (4 at 3.68, 4 at 3.88 and 2 at 4.10 Å) and 6 Mg (4 at 3.81 and 2 at 4.10 Å)", "Mg1": "4 Mg at 2.98 Å, 4 In at 3.46 Å and 4 Ba at 4.10 Å [distorted cuboctahedron]", "Mg2": "3 In (1 at 2.87 and 2 at 2.98 Å), 2 Mg at 2.98 Å and 4 Ba at 3.81 Å", "In1": "8 Mg (4 at 2.98 and 4 at 3.46 Å) and 4 Ba at 4.10 Å [distorted cuboctahedron]", "In2 and In3": "8 In (4 at 3.00 and 4 at 3.46 Å) and 4 Ba at 3.88 Å [distorted cuboctahedron]", "In4": "1 Mg at 2.87 Å, 4 In at 3.00 Å and 4 Ba at 3.68 Å"}, "lowest_mixture_of_other_formulas": [{"formula": "BaMg2In2", "space_group": "I4/mmm", "share_of_atoms": 0.5, "formation_energy_eV_per_atom": -0.421, "structure_is_from": "the Materials Project"}, {"formula": "BaMgIn3", "space_group": "I-4m2", "share_of_atoms": 0.5, "formation_energy_eV_per_atom": -0.5, "structure_is_from": "the Materials Project"}], "energy_above_that_mixture_meV_per_atom": 92}, "structure": {"cell": {"a": 4.889, "c": 12.615}, "sites": [["Ba", "2g", 0, 0.5, 0.2613], ["Mg", "1a", 0, 0, 0], ["Mg", "2g", 0, 0.5, 0.8656], ["In", "1b", 0.5, 0.5, 0], ["In", "1c", 0.5, 0.5, 0.5], ["In", "1d", 0, 0, 0.5], ["In", "2g", 0, 0.5, 0.638]], "relaxed_in": "r²SCAN", "before_relaxation": {"source": "a calculated one from the Alexandria database", "space_group": "P-4m2", "cell": {"a": 4.944, "c": 12.558}, "sites": [["Ba", "2g", 0, 0.5, 0.2584], ["Mg", "1a", 0, 0, 0], ["Mg", "2g", 0, 0.5, 0.8678], ["In", "1b", 0.5, 0.5, 0], ["In", "1c", 0.5, 0.5, 0.5], ["In", "1d", 0, 0, 0.5], ["In", "2g", 0, 0.5, 0.6396]]}}, "notes_on_the_results": {"notes": ["The crystal lies 94 meV per atom above another structure of this formula, one built by analogy with a form of Sr₂Mg₃In₅, in space group P-4m2 too but with its atoms arranged differently. That structure has a formation energy of −0.463 eV per atom and 29.8 Å³ per atom, and is listed with 10 atoms in its primitive cell. On its own mesh of k-points, that structure's gap is zero in r²SCAN.", "No moments survive from a start with parallel spins."]}, "run_times": {"relaxation_and_ground_state": ["The learned potential PET-MAD, first guess at the structure, which DFT may not use (10 atoms): 14 s on 4 vCPUs (AMD EPYC).", "r²SCAN single point, 4 runs (10 atoms): from 15 s (100 k-points, light settings) to 53 s (294 k-points) on 4 vCPUs (Intel Xeon), summing to 2.4 min.", "r²SCAN relaxation, 2 runs (10 atoms): 11 s (128 k-points, 6 steps) and 34 s (294 k-points, 5 steps) on 16 vCPUs (Intel Xeon).", "r²SCAN single point with band energies (10 atoms, 144 k-points, bands at 102 k-points): 14 s on 16 vCPUs (Intel Xeon).", "Together these used 26 vCPU-minutes."]}}